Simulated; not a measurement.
{"formula": "Sb2Se3", "space_group": "Pnma", "property": "point defect", "of": {"defect": "P on Sb's site", "site": ["Sb", "4c", 0.0302, 0.25, 0.1709]}, "method": {"name": "DD-RSH-CAM supercell at one k-point, with the atoms relaxed from where r²SCAN+rVV10 left them after a search in PBEsol, and corrected for its size, with r²SCAN+rVV10's changes of energy in a larger supercell of 120 atoms", "program": "VASP 6.6.1, with our DFT code for the band gap and the permittivities, and pydefect 0.10.1 for the correction", "known_error": "This sort of defect wasn't checked systematically, but donors' levels deeper than 0.1 eV were 0.4 eV from measured ones on average, and anion vacancies' 0.2 eV; those tests had no larger supercell and no relaxation in the hybrid. This method failed a later check on impurities of many sorts, though it would have passed without the cases in Ge. It missed 6 of 24 measured levels, and we allowed at most a fifth. With each missed one put at a band edge, it was off by 19% of the gap on average, and a guess of mid-gap by 28%. That leaves out 82 more, which it hadn't settled or hadn't been run for. Of the 17 in hosts other than Ge it missed 3, and was off by 14%, against that guess's 25%."}, "notes": ["An electron that might trap itself beside it wasn't sought. Only the nearest neighbours are listed, so longer bonds may be left out. An element's sites are numbered in the order in which the structure lists them.", "The remaining notes are on the crystal's structure and ground state.", "Without spin–orbit coupling, a narrow gap in r²SCAN+rVV10 of a compound of Sb, Te, Hg or Tl can be too wide as well as too narrow."], "caution": "Some of these results are doubtful; see the notes after them.", "values": {"host_band_gap_eV": 1.38, "stable_charges": [2, 0, -2], "further_charges_may_be_stable": true, "transition_levels": [{"charges": "+2/0", "above_valence_band_eV": 0.33, "below_conduction_band_eV": 1.06}, {"charges": "0/-2", "above_valence_band_eV": 1.35, "below_conduction_band_eV": 0.04}]}, "structure": {"cell": {"a": 12.011, "b": 3.989, "c": 11.603}, "sites": [["Sb", "4c", 0.0302, 0.25, 0.1709], ["Sb", "4c", 0.3552, 0.25, 0.9615], ["Se", "4c", 0.0531, 0.25, 0.6287], ["Se", "4c", 0.2104, 0.25, 0.306], ["Se", "4c", 0.3721, 0.25, 0.5542]], "relaxed_in": "r²SCAN+rVV10", "starting_structure": "a measured one from the Crystallography Open Database"}, "ground_state": {"method": "r²SCAN+rVV10", "program": "our DFT code", "energy_above_hull_meV_per_atom": 0, "magnetic_order": "none"}, "notes_on_the_results": {"notes": ["Charges from +2 to −2 were calculated, in a supercell of 60 atoms whose images lie 11.6 Å apart. There, at one mean-value k-point, away from Γ, VASP relaxed 64 defect structures with PBEsol, and then, with r²SCAN+rVV10, the best at each charge that the defect held. A relaxation stops, often at its first step in the second functional, once it is predicted to gain under 4 meV more in the first or 8 meV in the second, and that gain is counted. One that runs out of steps may have up to 50 meV left. The size correction (after Kumagai and Oba) uses a static permittivity of 13 to 111 by axis. Each of two sites of Sb had its own search through the charges. The numbers here are for the site Sb1, on which the defect costs least in r²SCAN+rVV10, to within 0.1 eV, in mid-gap.", "VASP then relaxed the perfect cell and four of the defect's structures in DD-RSH-CAM, on the same lattice but without dispersion forces. The perfect cell's atoms moved by up to 0.07 Å, which gained 0.55 eV, and the defect's structures were given the same moves beforehand. The valence-band top is the perfect cell's highest level, moved by r²SCAN's step from its k-point to the true top. The gap of 1.38 eV is DD-RSH-CAM's by our DFT code on r²SCAN's structure, plus the 0.04 eV by which relaxing widened it at the cell's k-point. These values leave out spin–orbit coupling, which narrows the ground state's gap by 0.08 eV. DD-RSH-CAM's share of exact exchange falls from 100% at short range to 7% at long range, which is the inverse of the crystal's electronic permittivity, and is half way between at 0.4 Å.", "With r²SCAN+rVV10, VASP also relaxed the states that are stable or nearly so in a larger supercell, of 120 atoms whose images lie 16.7 Å apart, and corrected them likewise. That changed their energies by +0.05 eV at +2, −0.02 eV at 0, +0.03 eV at −1 and +0.02 eV at −2. DD-RSH-CAM wasn't run in that cell, and its energies at those charges are given the same changes.", "As the Fermi level rises through the gap, the defect's charge goes from +2 to 0, then −2. (+2/0) lies 0.33 eV above the valence-band top and 1.06 eV below the conduction-band bottom. It takes more than one electron at once, and there the charge +1 lies at most 0.33 eV higher (which is what a free hole adds to the charge of 0), so the size of any negative U isn't known. (0/−2) lies 1.35 eV above the valence-band top and 0.04 eV below the conduction-band bottom. It takes more than one electron at once (negative U), and there the charge −1 lies 0.17 eV higher.", "Counting from the valence-band top, the study from r²SCAN+rVV10's energies, in HSE06's gap of 1.4 eV, has (+2/0) at 0.14 eV; (0/−2) at 1.26 eV. That puts (+2/0) 1.26 eV and (0/−2) 0.15 eV below HSE06's conduction-band bottom.", "At a charge of 0, it has 3 Se at 2.29 to 2.32 Å, where Sb had 3 Se at 2.61 to 2.65 Å, and lies 0.4 Å off the site. At a charge of −2, it has 2 Se at 2.24 Å, where Sb had 3 Se at 2.61 to 2.65 Å (of which 2 Se are now 3.46 to 3.63 Å away), and lies 1.2 Å off the site. At a charge of +2, it has 3 Se at 2.26 to 2.29 Å, where Sb had 3 Se at 2.61 to 2.65 Å, and lies 0.5 Å off the site, and one Se atom has moved 1.2 Å off its site, and two Se have formed a bond of 2.35 Å.", "The defect's own relaxation in DD-RSH-CAM gained 0.21 eV at +2, 0.03 eV at 0, 0.06 eV at −1 and 0.10 eV at −2.", "The following capture's numbers are only for information, and aren't settled, since one of its two states isn't counted as stable. At a charge of −2 the defect can capture a hole from the valence-band top, which frees 1.17 eV. The atoms then rearrange, by 15.1 amu^½ Å in mass-weighted distance, and give 0.45 eV to phonons, so the emission peaks at 0.72 eV. Of that relaxation, 0.10 eV is the correction for the cell's size, mostly for the ions' polarisation beyond it. The motion and its forces are only those within the cell. An atom moves by 1.5 Å or more, so that distance is too long if a like site lies nearer. By the forces that set off that motion, the phonons' mean energy is 10 meV, and so the Huang–Rhys factor is 44. That makes the band 0.16 eV wide at half its height in the cold, and 0.36 eV at 300 K. The two states' parabolas cross 0.29 eV up, which is the classical barrier to capture without light. Any error in DD-RSH-CAM's gap passes into these energies. This capture is at the level (−1/−2), 1.17 eV above the valence-band top and 0.21 eV below the conduction-band bottom. That isn't among the levels above, since the state at a charge of −1 misses being stable by 0.17 eV where it comes nearest. In that state, with one unpaired electron and 51% of the atoms' spin on one P, it has 2 Se at 2.26 Å, where Sb had 3 Se at 2.61 to 2.65 Å (of which 1 Se is now 3.07 Å away), and lies 0.5 Å off the site.", "That near the conduction-band bottom, and at so high a charge, (0/−2) may not lie in the gap at all, given the error of the correction for the cell's size.", "The levels on the other site are only for information, and are from r²SCAN+rVV10's energies in the first supercell, counted from HSE06's valence-band top. On Sb2 it costs 0.02 eV more in mid-gap, and has no level in the gap.", "The functionals r²SCAN+rVV10, HSE06 and DD-RSH-CAM agree that this defect can turn positive (a donor level) or negative (an acceptor level), and that it is stable at a charge of +2, 0 and −2. A level counts here however deep it is, and needn't dope the crystal. Further charges may be stable in each. Of the levels that can be compared, (+2/0) differs most: r²SCAN+rVV10, HSE06 and DD-RSH-CAM put it 10%, 21% and 24% of the way up their gaps, and differ by 14% of the gap. These results aren't independent: each hybrid starts from r²SCAN+rVV10's structures and spins and tries no other charge, and r²SCAN+rVV10 takes HSE06's band edges.", "Across a series of dopants on Sb's site in this crystal, r²SCAN+rVV10, HSE06 and DD-RSH-CAM mostly agree on the trend of the levels that all three give as values. Among 8 dopants, 13 pairs of those levels have the same charges and lie at least 5% of the gap apart in some functional, and all three put 12 of these pairs in the same order. That leaves out any level that one of them doesn't settle, on which they may agree less. On whether a dopant can turn positive, negative, both or neither anywhere in the gap, they agree for 10 of the 10 whose stable charges all three give."]}, "run_times": {"this_property": ["Our DFT code, r²SCAN DFPT permittivity and Born charges with their ground state (20 atoms, 40 k-points, 240-point k-mesh for the density and further k-points of its own for the field's response): 6.2 min on 16 vCPUs (AMD EPYC).", "Our DFT code, RPA@r²SCAN dielectric matrix at one q-point with its ground state (20 atoms, 2 k-points, 2,319 empty bands, 100 eV screening cutoff): 1.7 min on 16 vCPUs (AMD EPYC).", "Our DFT code, DD-RSH-CAM single point (20 atoms, 32 k-points): 3.4 min on 32 vCPUs (AMD EPYC).", "Our DFT code, DD-RSH-CAM's screened stand-in single point with band energies (20 atoms, 32 k-points, bands at 4 k-points): 4.3 min on 32 vCPUs (AMD EPYC).", "Our DFT code, r²SCAN single point (20 atoms, 20 k-points): 16 s on 4 vCPUs (AMD EPYC).", "Our DFT code, r²SCAN single point (20 atoms, 84 k-points): 13 s on 16 vCPUs (AMD EPYC).", "Our DFT code, r²SCAN single point with band energies, 3 runs (20 atoms, 20 k-points): from 10 s (bands at 41 k-points) to 18 s (bands at 59 k-points) on 16 vCPUs (AMD EPYC), summing to 44 s.", "Our DFT code, r²SCAN single point with band energies (20 atoms, 32 k-points, bands at 4 k-points): 24 s on 4 vCPUs (AMD EPYC).", "Our DFT code, HSE06 single point with band energies (20 atoms, 32 k-points, bands at 4 k-points): 4.3 min on 32 vCPUs (AMD EPYC).", "Our DFT code, r²SCAN DFPT Γ-point phonons, permittivity and Born charges with their ground state (20 atoms, 40 k-points, 240-point k-mesh for the density and further k-points of its own for the field's response): 8.1 min on 16 vCPUs (AMD EPYC).", "Our DFT code, r²SCAN DFPT Γ-point phonons with their ground state (20 atoms, 162 k-points): 3.9 min on 16 vCPUs (AMD EPYC).", "pydefect, finite-size charge corrections, 69 runs: 2 to 5 s each on 4 vCPUs, summing to 3.0 min.", "Its runs, timed or not, include those on the perfect crystal, and the semilocal search for the defect's structures."]}}